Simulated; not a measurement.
{"formula": "NbH", "space_group": "Cccm", "property": "surface energy and work function", "of": {"face": "(1 1 0)", "termination": "half a plane of NbH2, with Nb at 1.42 Å beneath it as cut"}, "method": {"name": "r²SCAN on a slab", "program": "dft", "known_error": "In our r²SCAN tests, work functions were 0.2 eV too low on average and up to 0.7 (37 faces of 16 crystals), and five elements' mean surface energies within 21% of measurement; compounds' are untested."}, "notes": ["The surface stress is rough: in our test on one face of a metal, it went from 0.8 to 1.9 N/m with the mesh and the thickness.", "The cut leaves half of one plane on each side, and a face that ends in a whole plane can have very different values.", "The cut breaks 54.7 Nb–Nb (2.98 to 3.51 Å) and 13.7 Nb–H (1.93 Å) bonds per nm², for the two new faces together.", "The slab is bare and stoichiometric. A learned potential (PET-OMat) chose its cut and starting positions, from which r²SCAN relaxed it. A reconstruction may have been missed, and no other thickness was tried."], "values": {"surface_energy_J_per_m2": 2.25, "work_function_eV": 3.98, "tensile_surface_stress_averaged_over_directions_N_per_m": 2.1, "outer_atoms_move_out_from_slab_middle_A": {"Nb": -0.32, "H": 0.16}}, "structure": {"cell": {"a": 3.506, "b": 4.828, "c": 4.906}, "sites": [["Nb", "4e", 0.25, 0.25, 0], ["H", "4a", 0, 0, 0.25]], "relaxed_in": "r²SCAN", "starting_structure": "a calculated one from the Materials Cloud three-dimensional crystals database, as copied in the data set Massive Atomic Diversity", "slab": {"atoms": 48, "thickness_A": 17.0, "surface_cell": {"a": 2.98, "b": 9.81, "gamma": 90.0}}}, "ground_state": {"method": "r²SCAN", "program": "dft", "energy_above_hull_meV_per_atom": 0, "magnetic_order": "none"}, "notes_on_the_results": {"notes": ["Another cut of this face gives 2.26 J/m², as the mean of its two sides.", "Another cut of this face gives 2.35 J/m²."]}, "run_times": {"this_property": ["The learned potential PET-OMat, first guess at the structure, which DFT may not use (4 atoms): 7 s on 4 vCPUs (Intel Xeon).", "The learned potential PET-OMat, screening and relaxations of candidate slabs, 3 runs (at most 112 atoms): from 27 s (1 face) to 2.4 min (12 faces) on 16 vCPUs, summing to 4.2 min.", "r²SCAN relaxation in a fixed cell, 5 runs (cell with vacuum): from 17 s (12 atoms, 169 k-points, 5 steps) to 59 s (48 atoms, 52 k-points, 7 steps) on 16 vCPUs (AMD EPYC), summing to 3.0 min.", "r²SCAN single point, 6 runs: from 16 s (8 atoms, 2,622 k-points) to 51 s (48 atoms, 114 k-points, cell with vacuum) on 16 vCPUs (AMD EPYC), summing to 3.1 min.", "r²SCAN single point, 3 runs (4 atoms): from 20 s (5,054 k-points) to 53 s (5,130 k-points) on 4 vCPUs (AMD EPYC), summing to 1.8 min.", "Together these used 2.9 vCPU-hours.", "These runs were for 5 cuts of its faces together."]}}